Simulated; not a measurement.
{"defect": "a dangling bond on Si, backed by two C and one O", "place": "0.8 Å into the 3C-SiC from interface 2, 3C-SiC(001) under SiO₂", "stack": "SiO₂ on 3C-SiC(001)", "series": ["the dangling bonds of one stack, in a stack of SiO₂ on 3C-SiC(001)"], "model": "The clean cell has 270 atoms and is 11.1 × 11.1 Å in the plane. It repeats 14 Å of 3C-SiC and 11 Å of amorphous SiO₂, with no vacuum. In the plane the 3C-SiC has r²SCAN's lattice constant (a = 4.357 Å). The film is one small, fully bonded network of about 2.2 g/cm³, which stands in for the glass. Interface 1 has 24 Si–O bonds to the film. Interface 2 has 25 Si–O bonds to the film. The cell is one of 48 networks that were annealed by switching bonds under a model of springs, with four H atoms on chosen sorts of site. The learned potential PET-MAD relaxed the lowest, and r²SCAN chose among eight for a low energy, a clean gap, a small field in the channel and a usual density. The cell was aged until 47 anneals and pushes with PET-MAD proposed nothing that r²SCAN put 0.01 eV lower. r²SCAN then relaxed its atoms and its period. A real interface has many local structures, and this is only one.", "method": "Plane-wave PAW DFT in our DFT code, with waves that fade out about a cutoff of 510 eV and end at 561, the one k-point (¼, ¼, ¼) and 0.01 eV of Gaussian smearing. The meta-GGA r²SCAN and the screened hybrid HSE06 each relaxed all the atoms, at a fixed lattice. The learned potential PET-MAD, which knows no charge, relaxed 12 starts near this site and proposed 4 forms. Rough neutral single points, and then the relaxed states' orbitals, suggested which charges could be stable with the Fermi level between about -1.6 and 3.8 eV on HSE06's scale below. No charge past ±4 was tried, nor past ±2 in a cell that differs from the clean one only by an O atom or an added H. r²SCAN relaxed the likeliest forms, and some that were built by rule, with the charge +1, 0 or −1. HSE06 relaxed the lowest of them and further starts, with the charge +1, 0 or −1. Each charge's lowest state was then solved again, in every functional, with a free spin and a search for lower electronic states. A charge counts only if it stays at the defect. Its periodic images are removed by this study's own solution of Komsa and Pasquarello's model, with a Gaussian charge and a fitted dipole between layers of calculated permittivity, lined up at the far atoms. As a check, HSE06 relaxed each state again in a cell of twice the area, without that search. A layer's band edges are calculated apart, in the same functional on a k-mesh, and lined up by the potential at its inner atoms. They are the bulk material's, and lack a thin layer's confinement, though a monolayer's are those of the lone sheet. A crystal's have r²SCAN's shift from spin–orbit coupling, which nothing else has, and a glass's lie in the tails of its bands. No energy has vibrations or temperature.", "known_errors": "Against 10 measured levels of dangling bonds at Si and SiC under SiO₂, HSE06 was 0.58 eV off on average (28% of the gap). That failed our check, as it did no better between like cases than predicting no change. On Si its +1/0 levels were on average 0.31 eV too low (28%), and its 0/−1 levels 0.13 eV too high (12%). On SiC those of a C adatom over a second-layer C, which may not be the measured centre, were 2.01 eV too high (62%). On the hollow site, which was tried afterwards, its +1/0 level was 0.43 eV too low (13%), and its 0/−1 level 0.92 eV too high (28%). Against 46 measured levels of main-group defects in bulk crystals, placed in the middle of such stacks' channels, HSE06 gave a value for 43, and was 0.13 eV off on average (7% of the gap). That missed our marks, but beat predicting no change between like cases. Against 24 measured levels of transition metals placed likewise, HSE06 was 0.18 eV off on average (13% of the gap). That passed our check. Against 9 measured levels in insulators, which are less surely assigned, HSE06 gave a value for 7, and was 0.54 eV off on average (8% of the insulator's calculated gap), mostly too low. That missed our marks, but beat predicting no change between like cases. Against 36 measured valence offsets at insulators, HSE06 was 0.73 eV off on average (36% of their size), mostly too low. That missed our marks, but beat predicting no change between like cases. HSE06's isotropic hyperfine couplings were a median of 22% from 9 measured ones. That missed our marks, but beat predicting no change between like cases. This stack's HSE06 barrier for electrons from the valence edge of 3C-SiC into amorphous SiO₂, as a mean over its interfaces, is 0.64 eV (11%) under one laboratory's measurement. A 4×4 k-mesh moved r²SCAN's formation energies of seven defects by up to 0.03 eV (about 1%) in a stack on Si that is 12 Å wide, and a Si vacancy's by 0.18 eV (about 5%) in one of 11 Å. The search for forms had one round unless the method says two, and it can miss a lower one, above all in a glass. After one round, a harder search put some charge over 0.1 eV lower in r²SCAN in 18 of 70 random defects, by 0.55 eV on average (19% of those formation energies) and up to 1.3. After two, a third round did so in 8 of 50 others, by 0.47 eV on average (23% of those formation energies) and up to 1.0. A state with fewer than two unpaired electrons had our DFT code's light search for lower electronic states, and its standard one lowered none of 180 such states. In 139 defects, VASP's r²SCAN levels on the same structures differed by 0.02 eV on average (0.8% of the first layer's HSE06 gap).", "notes": ["It was made by taking an H atom off, so its formation energy counts from the passivated site.", "At a level outside the gap of 3C-SiC, one of the two charges would in time give its carrier to those bands. It stays at the defect here, since this thin cell's gap is wider or its own atoms hold it."], "conventions": "Edges, levels and orbitals count from each functional's own valence edge of 3C-SiC, where that layer comes nearest to the defect. A formation energy has the Fermi level there, and exchanges atoms with H₂ molecules. Atoms keep their numbers in the clean stack. The near atoms' places count from the defect's centre, with z across the layers. Each is at its periodic image nearest that, so a bond may cross the cell's edge. An IAO charge is an atom's charge in our DFT code's intrinsic atomic orbitals. A distortion includes any shift of whole layers against each other, which so small a cell can exaggerate.", "the_site_in_the_clean_stack_in_HSE06": {"atoms": [{"atom": "H172", "bonds_angstrom": ["Si 1.433"], "iao_charge": -0.09}, {"atom": "Si7", "bonds_angstrom": ["H 1.433", "O 1.642", "C 1.877", "C 1.883"], "bond_angles_degrees": [101.5, 107.0, 111.3, 111.5, 112.6, 113.1], "iao_charge": 1.12}]}, "band_edges_eV": {"HSE06": {"3C-SiC": {"valence": 0.0, "conduction": 2.22}, "amorphous SiO₂": {"valence": -2.1, "conduction": 5.37}}, "HISS": {"3C-SiC": {"valence": 0.0, "conduction": 2.75}, "amorphous SiO₂": {"valence": -2.42, "conduction": 6.12}}, "TASK": {"3C-SiC": {"valence": 0.0, "conduction": 1.99}, "amorphous SiO₂": {"valence": -1.92, "conduction": 6.58}}, "r²SCAN": {"3C-SiC": {"valence": 0.0, "conduction": 1.72}, "amorphous SiO₂": {"valence": -1.69, "conduction": 4.67}}, "G₀W₀ from HSE06, in the bulk crystal, on HSE06's scale, with no like correction to the defect's levels": {"known_error": "G₀W₀'s edges aren't shown to be better than the hybrids'. It has no vertex terms or vibrations, its gap of Si is 1.41 eV, or 26% over the 1.12 measured at room temperature, and a start from r²SCAN made seven crystals' gaps 6 to 15% narrower.", "3C-SiC": {"valence": -0.69, "conduction": 2.13}}}, "lowest held charges as the Fermi level rises through the gap of 3C-SiC": {"HSE06": ["+1", "0"], "HISS": ["+1", "0"], "TASK": ["+1", "0"], "r²SCAN": ["+1", "0"]}, "charge_transition_levels": [{"charges": "+1/0", "eV": {"HSE06": 1.85, "HISS": 2.1, "TASK": 1.69, "r²SCAN": 1.43}, "against 3C-SiC": {"in the gap": ["HSE06", "HISS", "TASK", "r²SCAN"]}, "in_HSE06": {"both_charges_can_be_the_lowest": true, "mass_weighted_distortion_angstrom_root_u": 9.0, "that without the shift of the whole 3C-SiC against the rest": 8.2, "note_on_the_distortion": "Its largest move is O267's, about 6 Å from the defect, and may be a rearrangement of the stack's own. The atoms within 5 Å of the defect give 3.2 Å√u.", "from the edges of 3C-SiC, eV": {"over_valence": 1.85, "under_conduction": 0.37}, "from the edges of amorphous SiO₂, eV": {"over_valence": 3.95, "under_conduction": 3.52}, "at the fixed atoms of charge +1": {"vertical_level_eV": 2.61, "relaxation_energy_eV": 0.76}, "at the fixed atoms of charge 0": {"vertical_level_eV": 0.89, "relaxation_energy_eV": 0.96}, "eV in a cell of twice the area": 1.83}}, {"charges": "0/−1", "eV": {"HSE06": 2.94, "HISS": 3.44, "TASK": 2.77, "r²SCAN": 2.57}, "against 3C-SiC": {"over the conduction edge": ["HSE06", "HISS", "TASK", "r²SCAN"]}, "in_HSE06": {"both_charges_can_be_the_lowest": true, "mass_weighted_distortion_angstrom_root_u": 4.1, "from the edges of 3C-SiC, eV": {"over_valence": 2.94, "under_conduction": -0.72}, "from the edges of amorphous SiO₂, eV": {"over_valence": 5.04, "under_conduction": 2.43}, "at the fixed atoms of charge −1": {"vertical_level_eV": 1.72, "relaxation_energy_eV": 1.22}, "eV in a cell of twice the area": 2.94}}], "U = E(q+1) + E(q−1) − 2E(q), in eV, by q": {"0": {"HSE06": 1.09, "HISS": 1.34, "TASK": 1.08, "r²SCAN": 1.14}}, "charge_states": [{"charge": "+1", "formation_energy_eV": {"HSE06": -0.73, "HISS": -0.87, "r²SCAN": -0.37}, "in_HSE06": {"net_spin_moment_mu_B": 0, "atoms": [{"atom": "Si7", "bonds_angstrom": {"O208": 1.611, "C20": 1.8, "C21": 1.805}, "bond_angles_degrees": [113.5, 113.9, 116.0], "iao_charge": 1.42, "iao_charge_in_the_clean_stack": 1.12}], "largest_move_of_a_host_atom_angstrom": {"within 5 Å": 0.61, "beyond": 0.82}, "localised_orbitals": [{"eV": 2.41, "spin": "both", "filling": 0.0, "share_on_the_near_atoms": 0.57, "largest_shares": {"Si7": 0.23, "O238": 0.05, "C21": 0.04, "C20": 0.04}}], "included_correction_for_periodic_images_eV": 0.12, "near_atoms_angstrom": {"Si7": [-0.02, 0.03, 0.1], "O208": [-0.74, 1.12, -0.85], "C20": [-1.17, -0.98, 1.05], "C21": [1.39, 0.69, 1.01], "O238": [1.11, -1.85, -1.33], "Si8": [-1.51, 2.36, -0.02], "Si32": [-2.03, 0.33, 2.14], "Si34": [0.56, 2.07, 2.08], "Si6": [-2.52, -1.82, 0.07], "Si12": [2.72, 1.51, -0.02], "Si35": [-0.32, -2.28, 2.09], "Si37": [2.21, -0.56, 2.14], "Si11": [1.84, -2.74, -0.09], "O228": [1.91, 2.6, -0.87], "C16": [-2.84, 1.54, 0.99], "O268": [-3.24, -0.7, -0.81], "O242": [-1.74, -2.91, -0.79]}}, "change of HSE06's formation energy in a cell of twice the area, eV": 0.02}, {"charge": "0", "formation_energy_eV": {"HSE06": 1.12, "HISS": 1.23, "r²SCAN": 1.06}, "in_HSE06": {"net_spin_moment_mu_B": 1, "atoms": [{"atom": "Si7", "bonds_angstrom": {"O208": 1.655, "C20": 1.878, "C21": 1.881}, "bond_angles_degrees": [108.9, 109.4, 109.7], "iao_charge": 1.01, "iao_charge_in_the_clean_stack": 1.12}], "largest_move_of_a_host_atom_angstrom": {"within 5 Å": 0.21, "beyond": 0.13}, "hirshfeld_spins": {"Si7": 0.54}, "hyperfine_couplings_MHz": [{"atom": "Si7", "isotope": "Si-29", "isotropic": -791.4, "principal_values": [-930.9, -721.8, -721.5]}, {"atom": "O238", "isotope": "O-17", "isotropic": -83.5, "principal_values": [-99.4, -75.7, -75.4]}, {"atom": "O208", "isotope": "O-17", "isotropic": -52.5, "principal_values": [-66.0, -46.4, -45.3]}, {"atom": "C21", "isotope": "C-13", "isotropic": 40.3, "principal_values": [33.6, 34.2, 53.2]}], "localised_orbitals": [{"eV": 1.31, "spin": "up", "filling": 1.0, "share_on_the_near_atoms": 0.88, "largest_shares": {"Si7": 0.46, "O238": 0.09, "C21": 0.09, "C20": 0.09}}], "included_correction_for_periodic_images_eV": 0.0, "near_atoms_angstrom": {"Si7": [0.0, 0.0, 0.0], "O208": [-0.79, 1.2, -0.83], "C20": [-1.22, -0.91, 1.1], "C21": [1.35, 0.76, 1.07], "Si8": [-1.53, 2.38, 0.01], "O238": [1.31, -2.06, -1.56], "Si32": [-2.06, 0.36, 2.16], "Si34": [0.53, 2.09, 2.1], "Si35": [-0.35, -2.22, 2.08], "Si12": [2.68, 1.52, 0.03], "Si6": [-2.53, -1.76, 0.12], "Si37": [2.17, -0.52, 2.13], "Si11": [1.84, -2.74, -0.16], "O228": [1.9, 2.62, -0.84], "O268": [-3.27, -0.67, -0.78], "C16": [-2.88, 1.58, 1.02], "O242": [-1.78, -2.86, -0.76]}}, "change of HSE06's formation energy in a cell of twice the area, eV": 0.0}, {"charge": "−1", "formation_energy_eV": {"HSE06": 4.06, "HISS": 4.66, "r²SCAN": 3.63}, "in_HSE06": {"net_spin_moment_mu_B": 0, "atoms": [{"atom": "Si7", "bonds_angstrom": {"O208": 1.729, "C21": 1.909, "C20": 1.91}, "bond_angles_degrees": [101.3, 101.9, 109.0], "iao_charge": 0.75, "iao_charge_in_the_clean_stack": 1.12}], "largest_move_of_a_host_atom_angstrom": {"within 5 Å": 0.34, "beyond": 0.23}, "localised_orbitals": [{"eV": 2.04, "spin": "both", "filling": 1.0, "share_on_the_near_atoms": 0.87, "largest_shares": {"Si7": 0.37, "Si11": 0.1, "O238": 0.08, "C21": 0.08}}], "included_correction_for_periodic_images_eV": 0.1, "near_atoms_angstrom": {"Si7": [0.14, -0.19, 0.05], "O208": [-0.71, 1.08, -0.76], "C20": [-1.25, -0.9, 1.16], "C21": [1.36, 0.79, 1.14], "Si8": [-1.48, 2.29, 0.01], "Si32": [-2.07, 0.36, 2.18], "Si11": [1.69, -2.5, -0.19], "Si34": [0.54, 2.09, 2.12], "Si6": [-2.52, -1.74, 0.15], "Si12": [2.67, 1.52, 0.07], "Si35": [-0.37, -2.21, 2.11], "O238": [1.43, -2.09, -1.79], "Si37": [2.19, -0.49, 2.15], "O228": [1.92, 2.62, -0.82], "O268": [-3.28, -0.67, -0.76], "C16": [-2.88, 1.57, 1.03], "O242": [-1.81, -2.85, -0.75]}}, "change of HSE06's formation energy in a cell of twice the area, eV": -0.01}], "agreement_of_the_functionals": {"formation_energies_of_one_sign": "3 of 3"}, "run_times": ["r²SCAN relaxation in our DFT code, 5 runs (269 to 270 atoms): 36 to 251 s each on 16 vCPUs (AMD EPYC, Intel Xeon).", "search of the defect's forms with the learned potential PET-MAD (269 atoms): 253 s on 16 vCPUs (AMD EPYC).", "r²SCAN single point with a search for lower states in our DFT code, 4 runs (269 to 270 atoms): 91 to 368 s each on 16 vCPUs (AMD EPYC, Intel Xeon).", "r²SCAN rough single points on the proposed forms in our DFT code (269 atoms): 66 s on 16 vCPUs (AMD EPYC).", "HSE06 relaxation in our DFT code, 5 runs (269 to 270 atoms): 219 to 590 s each on 16 vCPUs (AMD EPYC, Intel Xeon).", "HSE06 single point with a search for lower states in our DFT code (270 atoms): 30 s on one H200.", "HSE06 single point with a search for lower states in our DFT code, 6 runs (269 atoms): 29 to 50 s each on one H100.", "HISS single point with a search for lower states in our DFT code, 3 runs (269 atoms): 44 to 46 s each on one H100.", "HISS single point with a search for lower states in our DFT code (270 atoms): 49 s on one H200.", "TASK single point with a search for lower states in our DFT code, 3 runs (269 atoms): 11 to 14 s each on one H100.", "TASK single point with a search for lower states in our DFT code (270 atoms): 91 s on 16 vCPUs (AMD EPYC).", "r²SCAN relaxation in our DFT code (270 atoms): 15 s on one H100.", "HSE06 relaxation in our DFT code, 4 runs (539 to 540 atoms): 22 to 59 s each on one H100."]}